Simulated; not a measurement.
{"formula": "LiCo(CO3)(PO4)", "space_group": "P2_1", "property": "magnetic ground state among collinear orders", "method": {"name": "r²SCAN+U (U = 2.3 eV on Co)", "program": "dft", "known_error": "On oxides and halides with a U in our tests, it told rightly whether a magnet has a net moment or is an antiferromagnet in 158 of 184, missed measured ordered moments by 0.3 μB on average, and gave an order to 10 of 11 that really have none. Its competing phases and elements may have used any of our builds. Put on one zero, their energies agreed within 0.13 meV per atom in nine of ten, but about one magnetic run in fifty ended in another state."}, "notes": ["The moments are spins alone, and a site's is that within a sphere whose radius is about 0.4 of its atom's shortest bond.", "A label such as O1 counts that element's sites, in the structure's order.", "In our tests on oxides, the gap in r²SCAN with a U missed measured ones by 0.5 eV on average, and was about as often too wide as too narrow."], "caution": "Some of these results are doubtful; see the notes after them.", "values": {"magnetic_order": "antiferromagnetic", "kind_of_order_is_decided_in_this_method": true, "net_moment_μB_per_formula_unit": 0.0, "site_moments_μB": {"Co": [1.1, -1.1], "O1": [0.08, -0.08], "O7": [0.04, -0.04]}, "list_of_orders": [{"order": "the ground state's order (spins opposed in half of the Co–Co pairs at 4.69 Å, 1/4 at 4.92 Å and half at 6.58 Å)", "energy_meV_per_magnetic_atom": -2.8}, {"order": "spins opposed in half of the Co–Co pairs at 4.69 Å, 3/4 at 4.92 Å and half at 6.58 Å", "energy_meV_per_magnetic_atom": -2.1}, {"order": "spins opposed in all of the Co–Co pairs at 4.69 Å, half at 4.92 Å and all at 6.58 Å", "energy_meV_per_magnetic_atom": -0.5}, {"order": "spins opposed in all of the Co–Co pairs at 4.69 Å, half at 4.92 Å and none at 6.58 Å", "energy_meV_per_magnetic_atom": -0.5}, {"order": "parallel spins", "energy_meV_per_magnetic_atom": 0}]}, "structure": {"cell": {"a": 4.917, "b": 6.012, "c": 8.452, "beta": 93.79}, "sites": [["Li", "2a", 0.2216, 0, 0.276], ["Co", "2a", 0.2069, 0.2502, 0.8325], ["C", "2a", 0.2806, 0.2496, 0.5643], ["P", "2a", 0.2814, 0.7553, 0.9269], ["O", "2a", 0.0412, 0.2547, 0.623], ["O", "2a", 0.1407, 0.7651, 0.0824], ["O", "2a", 0.1815, 0.5593, 0.8201], ["O", "2a", 0.2067, 0.9507, 0.8141], ["O", "2a", 0.3277, 0.2261, 0.4259], ["O", "2a", 0.4089, 0.2401, 0.035], ["O", "2a", 0.4692, 0.2661, 0.683]], "relaxed_in": "r²SCAN+U (U = 2.3 eV on Co)", "starting_structure": "a calculated one from the Materials Project"}, "ground_state": {"method": "r²SCAN+U", "program": "dft", "energy_above_hull_meV_per_atom": 109}, "notes_on_the_results": {"notes": ["By their coarse meshes of k-points, the list's energies can be several meV off.", "Spins are opposed in half of the Co–Co pairs at 4.69 Å and in 1/4 at 4.92 Å. The spins form alternating (012) layers, 3.5 Å apart.", "This is the lowest state found from 16 collinear starts. The list's distances and energies, per Co, are from rougher runs with fewer k-points, on the structure relaxed from parallel spins. With the full k-points, and relaxed only where that promised a gain, this state lies 2.3 meV per Co below parallel spins. Relaxing this order promised next to no gain, so its structure is the one to which the parallel start relaxed. The list leaves out further states, from −0.1 up.", "The electrons with a U may settle in several states, and this is the lowest that a search found in this cell. A run that starts from free atoms' orbitals, with high parallel spins, ends instead in a metal with moments of 2.6 μB. That lies 57 meV per atom above the lowest state that a search of the orbitals finds, with both on a starting guess that a learned potential had relaxed and DFT hadn't."]}}